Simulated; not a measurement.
{"formula": "Hf3NiRhAuAl3", "space_group": "P-6", "property": "electric field gradients and quadrupole couplings", "method": {"name": "r²SCAN", "program": "our DFT code", "known_error": "These runs use's own PAW data, which differ from the ground state's."}, "notes": ["The gradients are for atoms at rest. Vzz is the tensor's principal value of largest size. A coupling is the size of eQVzz/h, for the isotope's tabulated quadrupole moment Q (Stone, IAEA, INDC(NDS)-0833, 2021).", "Spin–orbit coupling is left out, which can move the gradients at and beside Hf and Au. In our tests it moved some heavy elements' by next to nothing, and Bi's in Bi₂Se₃ by over half."], "caution": "Some of these results are doubtful; see the notes after them.", "structure": {"cell": {"a": 7.097, "c": 3.472}, "sites": [["Hf", "3j", 0.017, 0.4037, 0], ["Ni", "1a", 0, 0, 0], ["Rh", "1d", "1/3", "2/3", 0.5], ["Au", "1f", "2/3", "1/3", 0.5], ["Al", "3k", 0.246, 0.2424, 0.5]], "relaxed_in": "r²SCAN", "starting_structure": "a calculated one from the Open Quantum Materials Database"}, "values": {"sites": {"Hf": {"Vzz_1e21_V_per_m2": 10.3, "asymmetry": 0.12, "isotope": "177Hf", "quadrupole_coupling_size_MHz": 839, "highest_NQR_line_MHz": 179}, "Ni": {"Vzz_1e21_V_per_m2": 2.5, "asymmetry": 0.0, "isotope": "61Ni", "quadrupole_coupling_size_MHz": 9.81, "highest_NQR_line_MHz": 4.9}, "Rh": {"Vzz_1e21_V_per_m2": 15.8, "asymmetry": 0.0}, "Au": {"Vzz_1e21_V_per_m2": 21.8, "asymmetry": 0.0, "Vzz_axis": "along c", "isotope": "197Au", "quadrupole_coupling_size_MHz": 288, "highest_NQR_line_MHz": 144}, "Al": {"Vzz_1e21_V_per_m2": -0.87, "asymmetry": 0.49, "isotope": "27Al", "quadrupole_coupling_size_MHz": 3.09, "highest_NQR_line_MHz": 0.888}}}, "ground_state": {"method": "r²SCAN", "program": "our DFT code", "energy_above_hull_meV_per_atom": 1, "magnetic_order": "none"}, "notes_on_the_results": {"notes": ["By Löwdin's projections in our DFT code, Au's d orbitals hold 9.45 electrons, and dxy + dx²−y² − (dxz + dyz)/2 − dz² is −0.04, with z along the axis of Vzz. These counts move charge from anions to cations, so they compare only between sites with like neighbours, and to about 0.03 electron. A positive imbalance makes Vzz more positive, but uneven p orbitals, which aren't counted, often outweigh it.", "The gradient at Au is less sure than the known error says. Those of linear gold(I) were 11 to 38% too small, and those of square-planar gold(III) up to 1.9 mm/s off, most of all where the measured one is near zero.", "The gradient at Ni is less sure than the known error says. In our repeats of gradients over 0.3 × 10²¹ V/m² that passed our other checks, our DFT code's and VASP's sizes differed by over a quarter at 17 of 48 sites of Ni, against 4% of the sites of most other elements.", "At Hf, Ni, Rh and Al, a coarser mesh of k-points may change the gradient by up to a quarter, or by 0.04 × 10²¹ V/m² where it is small."]}, "run_times": {"this_property": ["Our DFT code, r²SCAN single point with electric field gradients (9 atoms, 3,456 k-points): 4.5 min on 4 vCPUs (Intel Xeon).", "Our DFT code, r²SCAN single point with electric field gradients on a coarser k-mesh as a check (9 atoms, 1,458 k-points): 2.1 min on 4 vCPUs (Intel Xeon).", "Our DFT code, r²SCAN single point (9 atoms, 686 k-points): 38 s on 4 vCPUs (AMD EPYC).", "Together these used 29 vCPU-minutes."]}}